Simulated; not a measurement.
{"formula": "Y8Bi3AsTe4", "space_group": "R-3m", "property": "plasma frequency and Fermi velocity", "method": {"name": "r²SCAN+rVV10", "program": "The DFT code and BoltzTraP2 26.3.1", "known_error": "In our tests on 28 metals, its plasma frequencies missed the measured ones by 13% in the median and were mostly too high, most of all in the magnets Fe and FeSn, at 1.7 and 2.6 times the measured."}, "notes": ["BoltzTraP2 interpolated the bands from 891 irreducible k-points. The sums over the Fermi surface are at 300 K, without spin–orbit coupling. The plasma frequency is Drude's, unscreened. All electrons are taken to have one mean free path λ, which isn't calculated. Correlations that make electrons heavier are left out."], "structure": {"cell": {"a": 8.723, "c": 21.299}, "sites": [["Y", "6c", 0, 0, 0.2492], ["Y", "18h", 0.1583, 0.8417, 0.5785], ["Bi", "9d", 0.5, 0, 0.5], ["As", "3b", 0, 0, 0.5], ["Te", "3a", 0, 0, 0], ["Te", "9e", 0.5, 0, 0]], "relaxed_in": "r²SCAN+rVV10", "starting_structure": "a calculated one from the Alexandria database"}, "values": {"plasma_frequency_eV": 3.54, "rms_fermi_velocity_1e5_m_per_s": 5.75, "resistivity_times_mean_free_path_1e-16_ohm_m2": 24.0, "lowest_plasma_frequency_eV": 3.47, "highest_plasma_frequency_eV": 3.66, "resistivity_times_mean_free_path_along_best_axis_1e-16_ohm_m2": 22.9, "resistivity_times_mean_free_path_along_worst_axis_1e-16_ohm_m2": 24.7}, "ground_state": {"method": "r²SCAN+rVV10", "program": "dft", "energy_above_hull_meV_per_atom": 23, "magnetic_order": "none"}, "notes_on_the_results": {"notes": ["The plasma frequency is 3.47 eV in the ab plane and 3.66 along c, with a root mean square of 3.54. On their own k-mesh, these sums have 0.42 states per eV and atom at the Fermi level.", "The resistivity times λ is 24.7 × 10⁻¹⁶ Ω m² in the ab plane and 22.9 along c, with a harmonic mean of 24.0."]}, "run_times": {"this_property": ["r²SCAN+rVV10 single point with band energies, 9 runs (16 atoms, 98 k-points): from 15 s (bands at 28 k-points) to 1.9 min (bands at 891 k-points) on 16 vCPUs, summing to 8.6 min.", "BoltzTraP2, band interpolation and Boltzmann transport, 5 runs (16 atoms, 6 bands): from 3 s (28 irreducible k-points) to 7 s (891 irreducible k-points) on 4 vCPUs (AMD EPYC), summing to 21 s.", "Together these used 2.3 vCPU-hours."]}}